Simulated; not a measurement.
{"formula": "Sr5Al2Sb6", "space_group": "Pnma", "property": "relaxed structure and formation energy", "method": {"name": "r²SCAN+rVV10", "program": "dft"}, "notes": ["A learned potential took the relaxation's first steps, and DFT finished it. No distortion of lower symmetry was looked for, except any that an order of spins or orbitals brings, so the crystal may be unstable against one.", "The values with spin–orbit coupling rest on a further run, with no atom moved. All the others leave it out.", "The hull is built from a list of measured and predicted phases of these elements, in the same method. Most of those were relaxed by a learned potential and then loosely by DFT, which in a few left the potential's cell as it was.", "A label such as Sr1 counts that element's sites, in the structure's order.", "The formation energy is relative to fcc Sr (ferromagnetic in r²SCAN+rVV10, unlike the real metal; the moments lower that metal by about 8 meV per Sr atom), fcc Al and rhombohedral Sb.", "Without spin–orbit coupling, a narrow gap in r²SCAN+rVV10 of a compound of Sb, Te, Hg or Tl can be too wide as well as too narrow."], "structure": {"cell": {"a": 12.142, "b": 10.366, "c": 13.404}, "sites": [["Sr", "4c", 0.1618, 0.25, 0.1862], ["Sr", "8d", 0.0804, 0.0257, 0.763], ["Sr", "8d", 0.1688, 0.0212, 0.4648], ["Al", "4c", 0.3114, 0.25, 0.799], ["Al", "4c", 0.4216, 0.25, 0.5665], ["Sb", "4c", 0.1491, 0.25, 0.9359], ["Sb", "4c", 0.3549, 0.25, 0.3779], ["Sb", "4c", 0.4542, 0.25, 0.1213], ["Sb", "4c", 0.5018, 0.25, 0.9095], ["Sb", "8d", 0.1731, 0.5557, 0.1703]], "relaxed_in": "r²SCAN+rVV10", "before_relaxation": {"source": "a calculated one from the Materials Project", "space_group": "Pnma", "cell": {"a": 12.217, "b": 10.42, "c": 13.516}, "sites": [["Sr", "4c", 0.1621, 0.25, 0.1855], ["Sr", "8d", 0.08, 0.0256, 0.7626], ["Sr", "8d", 0.1696, 0.0219, 0.4654], ["Al", "4c", 0.3103, 0.25, 0.7996], ["Al", "4c", 0.4212, 0.25, 0.5667], ["Sb", "4c", 0.1485, 0.25, 0.9355], ["Sb", "4c", 0.3554, 0.25, 0.3786], ["Sb", "4c", 0.4542, 0.25, 0.1214], ["Sb", "4c", 0.4999, 0.25, 0.9102], ["Sb", "8d", 0.1733, 0.5568, 0.1708]]}}, "values": {"formation_energy_eV_per_atom": -0.99, "energy_above_hull_meV_per_atom": 0, "cohesive_energy_eV_per_atom": 3.6, "band_gap_eV": 1.07, "gap_is_direct": false, "least_direct_gap_eV": 1.1, "density_g_per_cm3": 4.81, "volume_Å3_per_atom": 32.44, "magnetic_order": "none", "formation_energy_with_spin_orbit_eV_per_atom": -0.99, "band_gap_with_spin_orbit_eV": 1.0, "least_direct_gap_with_spin_orbit_eV": 1.03, "dimensions_of_bonding": 3, "is_polar": false, "nearest_neighbours_Å": {"Al–Sb": 2.66, "Sb–Sb": 2.9, "Sr–Sb": 3.18}, "neighbours": {"Sr1": "7 Sb at 3.18 to 3.82 Å", "Sr2": "6 Sb at 3.22 to 3.46 Å, 3 Al (1 at 3.67, 1 at 3.79 and 1 at 4.10 Å) and 3 Sr (1 at 4.10, 1 at 4.14 and 1 at 4.16 Å)", "Sr3": "8 Sb at 3.38 to 4.03 Å, 1 Al at 3.59 Å and 4 Sr at 4.10 to 4.33 Å [1 more Al at 4.11 Å]", "Al1": "4 Sb (2 at 2.66, 1 at 2.69 and 1 at 2.75 Å), 1 Al at 3.39 Å and 4 Sr (2 at 3.59 and 2 at 3.67 Å)", "Al2": "4 Sb (1 at 2.66, 2 at 2.70 and 1 at 2.76 Å), 1 Al at 3.39 Å and 2 Sr at 3.79 Å", "Sb1": "2 Al at 2.69 and 2.76 Å (136° apart) and 5 Sr (1 at 3.36, 2 at 3.39 and 2 at 3.60 Å)", "Sb2": "1 Al at 2.66 Å, 6 Sr (2 at 3.34, 3 at 3.48 and 1 at 3.82 Å) and 1 Sb at 3.64 Å", "Sb3": "1 Sb at 2.90 Å and 8 Sr at 3.46 to 3.81 Å [1 more Sb at 3.64 Å]", "Sb4": "1 Al at 2.75 Å, 1 Sb at 2.90 Å (Al–Sb–Sb 111°) and 6 Sr (2 at 3.41, 2 at 3.55 and 2 at 3.57 Å)", "Sb5": "2 Al at 2.66 and 2.70 Å (78° apart), 5 Sr (4 at 3.18 to 3.38 and 1 at 4.03 Å) and 1 Sb at 4.03 Å"}, "lowest_mixture_of_other_formulas": [{"formula": "Sr3AlSb3", "space_group": "Cmce", "share_of_atoms": 0.431, "formation_energy_eV_per_atom": -1.076, "structure_is_from": "the Materials Project"}, {"formula": "Sr3Al2Sb4", "space_group": "C2/c", "share_of_atoms": 0.415, "formation_energy_eV_per_atom": -0.893, "structure_is_by_analogy": true}, {"formula": "Sr2Sb3", "space_group": "P2_1/c", "share_of_atoms": 0.154, "formation_energy_eV_per_atom": -0.97, "structure_is_from": "the Materials Project"}], "energy_above_that_mixture_meV_per_atom": -7}, "measured": ["Measured: density 4.83 g/cm³ (orthorhombic, X-ray density)."], "notes_on_the_results": {"notes": ["Another structure of this formula, one built by analogy with a form of Sr₅In₂Sb₆, in space group Pbam, lies 2 meV per atom below the crystal, which counts as a tie, and has nearly the same volume.", "The relaxed crystal is itself among the listed phases, one from the Materials Project, and the Materials Project or the COD lists a sample in its space group.", "No moments survive from a start with parallel spins.", "The band gap is indirect, from Γ to a point near k = (0.06, 0.42, 0). At their nearest, the two edges' k-points lie 0.25 Å⁻¹ apart. The least direct gap lies at Γ. Here k is in the reciprocal axes of the conventional cell."], "on_the_method": {"known_error": "On compounds with a large volume per atom in our tests, it missed measured formation enthalpies by 0.06 eV per atom and volumes by 1.7% on average. Its competing phases and elements may have used any of our builds. Put on one zero, their energies agreed within 0.13 meV per atom in nine of ten, but about one magnetic run in fifty ended in another state."}}, "run_times": {"relaxation_and_ground_state": ["The learned potential PET-MAD, first guess at the structure, which DFT may not use (52 atoms): 10 s on 4 vCPUs (Intel Xeon).", "r²SCAN+rVV10 single point, 2 runs (52 atoms): 30 s (24 k-points) and 36 s (8 k-points, spin-polarised) on 16 vCPUs (AMD EPYC).", "r²SCAN+rVV10 single point (52 atoms, 4 k-points): 37 s on 4 vCPUs (AMD EPYC).", "r²SCAN+rVV10 relaxation (52 atoms, 8 k-points, 6 steps): 34 s on 16 vCPUs (AMD EPYC).", "r²SCAN+rVV10 single point with band energies, 5 runs (52 atoms, 8 k-points): from 39 s (bands at 15 k-points) to 92 s (bands at 43 k-points) on 16 vCPUs (AMD EPYC), summing to 4.3 min.", "r²SCAN+rVV10+SOC single point with band energies (52 atoms, 4 k-points, bands at 13 k-points): 2.0 min on 16 vCPUs (AMD EPYC).", "Together these used 2.2 vCPU-hours."]}}